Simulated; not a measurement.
{"film": "amorphous Na₂Si₂O₅", "guest": "Sn", "method": "Plane-wave PAW DFT in our DFT code, at Γ, in fixed periodic cells with one added atom of the guest. Many starts were proposed by a learned potential, and r²SCAN found every structure here, with a cutoff of 330 eV, coarse grids and a held total spin. Energies are single points at those structures, with a free spin and the program's search for lower electronic states, in r²SCAN, r²SCAN+rVV10 and PBEsol at 570 eV, and in HSE06 and DD-PBE0 at 510 eV. (The cutoffs are smooth, and the program's warnings quote their upper ends, 10% higher.) Another method may prefer another site, spin or path than r²SCAN's. DD-PBE0 is PBE0 with 1/ε∞ of exact exchange, here 0.44. A full shell with a wide gap was tested for a magnetic state only in r²SCAN. There is no spin–orbit coupling, and no thermal or zero-point term. A cell's highest filled and lowest empty Kohn–Sham levels are given where they lie at the guest, shifted for its images, which can put them outside the gap.", "cells": "The film is modelled by 6 periodic cells, with no surface, which were chosen from 8 for a low energy, a wide gap and few dangling bonds. First the learned potential PET-MAD-S 1.6 quenched them from the melt at a median rate of about 70 K/ps, with springs to keep hot anions from pairing. r²SCAN, in an earlier build of our DFT code, then aged each by keeping whichever of over 100 local disturbances lowered it, and r²SCAN+rVV10 relaxed it to zero stress. This record uses 2 of them.", "check_against_measurements": "We found no measured energy of solution or charge level to check these against. Ten ions' bonds in silica, two silicate glasses and As₂Se₃ were a mean of 3.7% from those in X-ray absorption, and mostly too long, which missed our mark of 3%. The measured ions have compensating charges nearby, which these lack, and six are in a glass of another composition.", "known_errors": "Cells scatter by a median 0.14 eV, and in 10 trials another seed's first search moved the stablest energy by a mean of 0.15 eV (each about 6% of a typical one), and at worst by 0.65 eV. In cells four times as large, 9 energies at charge +1 moved by a mean of 0.02 eV (about 1%), 16 at +2 by 0.10 eV (2%), and 10 at higher charges by 0.25 eV (5%), and at worst by 0.53 eV. About a tenth of charged sites have a potential that is centred away from the guest, and can be further off. VASP's r²SCAN, at the same structures, differed from 21 energies of solution by a mean of 0.04 eV (1.5%). A search twice as hard found a site over 0.1 eV lower for 16 of 81 charges, and ended that much higher for 3. Real films have rarer and deeper sites, and other defects, than a few small cells do, and their density may differ.", "film_alone": {"atoms_in_a_cell": {"Na": 24, "O": 60, "Si": 24}, "density_g_per_cm3": 2.49, "r²SCAN_permittivity_at_Γ_as_a_median_of_three_cells": {"static": 5.92, "optical": 2.27}, "gap_at_Γ_eV": {"r²SCAN": 4.28, "r²SCAN+rVV10": 4.16, "PBEsol": 3.69, "HSE06": 5.36, "DD-PBE0": 8.0}}, "definitions": "An energy of solution is that of moving one atom from its own crystal (white (β) Sn, relaxed in each semilocal method on a dense mesh), or from the vacuum, to the lowest site found in a cell. Any electrons go to or from the middle of that method's gap. A real contact sets another Fermi level, and each eV higher adds the charge × 1 eV, so a negative energy needn't mean that the metal dissolves. A charge is the whole cell's, and needn't be the guest's oxidation state. Its images are corrected by Kumagai and Oba's scheme. Charges from 0 to +3 were tried. A learned potential relaxed over 100 starts in a cell, in its voids and its bonds, and at each charge r²SCAN relaxed the lowest few and some others. In cell 1 r²SCAN also started from low sites found there for Ru and W. In cell 2 r²SCAN also started from low sites found there for Zn, Mn and Ti. The guest replaces no atom, so a slow reaction with the film could end lower. A charge has values only if r²SCAN leaves no loose electron, hole or spin in the film in at least half of the cells, though the film's own bonds may take up or give a pair of electrons. A level under 0 or over the gap lies in a band. Two of the film's atoms count as bonded up to 0.33 Å over their covalent radii's sum, unless both are Si, Ge, B or P and they share two or more N, O or C neighbours. A bond is listed as broken or made only if their distance also changes by over 0.5 Å, and a metal's contacts with metals, Si or Ge aren't listed.", "stablest_charge_at_mid-gap": {"r²SCAN": "+2", "r²SCAN+rVV10": "+2", "PBEsol": "+2", "HSE06": "+2", "DD-PBE0": "+2"}, "its_mean_energy_of_solution_eV": {"from_its_crystal": {"r²SCAN": 0.3, "r²SCAN+rVV10": 0.06, "PBEsol": 0.42}, "from_the_free_atom": {"r²SCAN": -2.83, "r²SCAN+rVV10": -3.33, "PBEsol": -3.15, "HSE06": -3.08, "DD-PBE0": -3.85}}, "references'_moments_μB": {"the_free_atom": 2.0}, "mean_charge_levels_over_the_valence_edge_eV": {"r²SCAN": {"+3/+2": 0.18, "+2/+1": 3.05, "+1/0": 3.32}, "r²SCAN+rVV10": {"+3/+2": 0.16, "+2/+1": 3.05, "+1/0": 3.29}, "PBEsol": {"+3/+2": 0.02, "+2/+1": 2.85, "+1/0": 3.04}, "HSE06": {"+3/+2": 1.04, "+2/+1": 3.89, "+1/0": 4.2}, "DD-PBE0": {"+3/+2": 2.54, "+2/+1": 5.61, "+1/0": 5.84}}, "methods_agree_on": {"the_stablest_charge": true, "the_sign_from_its_crystal": true, "the_sign_from_the_free_atom": true}, "by_charge": {"0": {"mean_from_its_crystal_eV": {"r²SCAN": 2.39, "r²SCAN+rVV10": 2.23, "PBEsol": 2.62}, "mean_from_the_free_atom_eV": {"r²SCAN": -0.73, "r²SCAN+rVV10": -1.15, "PBEsol": -0.95, "HSE06": -0.35, "DD-PBE0": -0.4}, "r²SCAN_lowest_sites": {"cell 1": {"from_its_crystal_eV": 2.41, "film's_bonds_changed": {"broken": {"Na–O": 9}, "made": {"Na–O": 5}}, "neighbours_Å": "O 2.20, O 2.23, Na 3.04, Na 3.09, Na 3.30", "guest's_Bader_charge_e": 0.07, "cell's_moment_μB": 0, "highest_filled_level": {"over_the_film's_valence_edge_eV": 3.63, "share_on_the_guest": 0.5}}, "cell 2": {"from_its_crystal_eV": 2.38, "film's_bonds_changed": {"broken": {"Na–O": 2}, "made": {"Na–O": 3}}, "neighbours_Å": "O 2.27, Na 3.13, Na 3.15", "guest's_Bader_charge_e": 0.07, "cell's_moment_μB": 2.0, "guest's_Hirshfeld_moment_μB": 1.28, "highest_filled_level": {"over_the_film's_valence_edge_eV": 2.77, "share_on_the_guest": 0.59}, "lowest_empty_level": {"over_the_film's_valence_edge_eV": 4.15, "share_on_the_guest": 0.5}, "atoms_within_3.6_Å_of_the_guest_xyz": "O -0.97 0.83 1.89; O 1.97 -0.14 -2.36; Na -1.29 -0.54 -2.80; Na 2.32 1.69 -1.30; Na -0.28 2.95 1.15; Na 0.98 -0.41 3.00; Si -2.05 -0.17 2.51; O -2.89 -0.96 1.32; O 3.16 -0.58 0.98; O -1.01 1.67 -2.85; O -0.65 -3.51 0.03"}}}, "+1": {"mean_from_its_crystal_eV": {"r²SCAN": 1.21, "r²SCAN+rVV10": 1.02, "PBEsol": 1.42}, "mean_from_the_free_atom_eV": {"r²SCAN": -1.92, "r²SCAN+rVV10": -2.36, "PBEsol": -2.14, "HSE06": -1.87, "DD-PBE0": -2.24}, "r²SCAN_lowest_sites": {"cell 1": {"from_its_crystal_eV": 1.13, "charge_correction_in_that_eV": 0.2, "film's_bonds_changed": {"broken": {"Na–O": 9}, "made": {"Na–O": 5}}, "neighbours_Å": "O 2.11, O 2.16, Na 3.15, Na 3.15, Na 3.40", "guest's_Bader_charge_e": 0.73, "cell's_moment_μB": 1.0, "guest's_Hirshfeld_moment_μB": 0.61, "highest_filled_level": {"over_the_film's_valence_edge_eV": 1.81, "share_on_the_guest": 0.57}, "lowest_empty_level": {"over_the_film's_valence_edge_eV": 3.38, "share_on_the_guest": 0.51}, "atoms_within_3.6_Å_of_the_guest_xyz": "O 1.48 0.73 -1.31; O -0.18 -1.72 -1.29; O 1.10 2.57 1.15; Si 0.94 1.44 -2.62; Na -0.97 2.99 0.14; Na -1.26 -2.38 1.63; Si 0.49 -3.10 -0.93; Na 2.96 -0.98 -1.21; Si 1.33 1.84 2.52; O -0.05 1.27 3.15; Na -3.38 0.32 -0.12; O -0.10 2.66 -2.21; O 2.39 0.54 2.49; O 0.09 0.45 -3.56"}, "cell 2": {"from_its_crystal_eV": 1.29, "charge_correction_in_that_eV": 0.21, "film's_bonds_changed": {"broken": {"Na–O": 4}, "made": {"Na–O": 4}}, "neighbours_Å": "O 2.21, O 2.23, Na 3.27", "guest's_Bader_charge_e": 0.76, "cell's_moment_μB": 1.0, "guest's_Hirshfeld_moment_μB": 0.64, "highest_filled_level": {"over_the_film's_valence_edge_eV": 1.58, "share_on_the_guest": 0.57}, "lowest_empty_level": {"over_the_film's_valence_edge_eV": 3.21, "share_on_the_guest": 0.53}, "atoms_within_3.6_Å_of_the_guest_xyz": "O 1.63 -0.32 -1.45; O -1.11 1.12 -1.57; O -1.03 0.48 2.73; Na -1.70 -1.10 -2.17; Na 2.63 1.31 -0.43; Na -0.37 2.51 2.06; Si 1.52 -0.60 -3.02; Si -1.90 2.51 -1.59; O 2.98 -0.90 1.79"}}}, "+2": {"mean_from_its_crystal_eV": {"r²SCAN": 0.3, "r²SCAN+rVV10": 0.06, "PBEsol": 0.42}, "mean_from_the_free_atom_eV": {"r²SCAN": -2.83, "r²SCAN+rVV10": -3.33, "PBEsol": -3.15, "HSE06": -3.08, "DD-PBE0": -3.85}, "r²SCAN_lowest_sites": {"cell 1": {"from_its_crystal_eV": 0.22, "charge_correction_in_that_eV": 0.89, "film's_bonds_changed": {"broken": {"Na–O": 44, "Si–O": 2}, "made": {"Na–O": 39, "Si–O": 2}}, "neighbours_Å": "O 2.05, O 2.09, O 2.22, O 2.32, Na 3.19", "guest's_Bader_charge_e": 1.4, "cell's_moment_μB": 0, "highest_filled_level": {"over_the_film's_valence_edge_eV": -0.61, "share_on_the_guest": 0.4}, "atoms_within_3.6_Å_of_the_guest_xyz": "O 0.90 -1.48 1.11; O -1.87 -0.90 -0.31; O 0.82 -1.01 -1.80; O -0.78 0.55 2.12; Na -2.55 1.41 -0.63; Na 2.92 -0.20 -1.21; Na 0.51 3.11 -0.45; Si 0.26 1.35 3.01; Na 0.40 0.81 -3.24; Si 1.42 -2.97 0.70; Si -2.62 -2.12 0.41; Si 0.58 -2.56 -2.17; O 1.22 2.36 2.19; Na -0.32 -1.47 3.11; O -1.57 3.20 0.29"}, "cell 2": {"from_its_crystal_eV": 0.38, "charge_correction_in_that_eV": 0.9, "film's_bonds_changed": {"broken": {"Na–O": 7}, "made": {"Na–O": 6}}, "neighbours_Å": "O 2.02, O 2.10, O 2.27, Na 3.02", "guest's_Bader_charge_e": 1.43, "cell's_moment_μB": 0, "atoms_within_3.6_Å_of_the_guest_xyz": "O 0.78 -1.47 -1.14; O 1.10 1.53 -0.91; O -1.82 -0.11 -1.36; O 2.66 -0.09 1.27; Na -1.50 0.94 2.44; O -2.56 2.00 0.04; Si -2.81 1.13 -1.34; Na 2.89 -1.62 -0.52; Si 0.72 -1.95 -2.68; Si 2.70 1.82 -1.06"}}}, "+3": {"mean_from_its_crystal_eV": {"r²SCAN+rVV10": 1.98, "PBEsol": 2.24}, "mean_from_the_free_atom_eV": {"r²SCAN+rVV10": -1.41, "PBEsol": -1.33, "HSE06": -1.44, "DD-PBE0": -2.39}, "r²SCAN_lowest_sites": {"cell 1": {"charge_correction_in_that_eV": 2.2, "film's_bonds_changed": {"broken": {"Na–O": 10, "Si–O": 1}, "made": {"Na–O": 9, "Si–O": 1}}, "neighbours_Å": "O 2.06, O 2.15, O 2.16, O 2.20, O 2.45, Na 3.26", "guest's_Bader_charge_e": 1.96, "cell's_moment_μB": 1.0, "guest's_Hirshfeld_moment_μB": 0.44, "highest_filled_level": {"over_the_film's_valence_edge_eV": -0.44, "share_on_the_guest": 0.38}, "lowest_empty_level": {"over_the_film's_valence_edge_eV": 0.75, "share_on_the_guest": 0.39}, "atoms_within_3.6_Å_of_the_guest_xyz": "O -0.24 1.87 -0.84; O -1.94 -0.19 -0.89; O 1.97 0.10 -0.88; O -0.01 -2.18 -0.30; O -1.76 0.38 1.67; Si -2.79 0.28 0.42; Si 2.57 1.60 -1.16; Na 0.80 0.21 3.15; O 2.58 -0.64 2.01; Si 0.12 2.42 -2.32; Si 0.07 -3.30 0.85; Na 1.53 -2.51 -1.90; O 0.79 -2.68 2.19; Na -2.06 -2.48 -1.50"}, "cell 2": {"from_its_crystal_eV": 2.1, "charge_correction_in_that_eV": 1.86, "film's_bonds_changed": {"broken": {"Na–O": 31, "Si–O": 1}, "made": {"Na–O": 33, "Si–O": 1}}, "neighbours_Å": "O 2.06, O 2.11, O 2.13, O 2.14, O 2.31", "guest's_Bader_charge_e": 2.01, "cell's_moment_μB": 1.0, "guest's_Hirshfeld_moment_μB": 0.45, "highest_filled_level": {"over_the_film's_valence_edge_eV": -0.05, "share_on_the_guest": 0.41}, "lowest_empty_level": {"over_the_film's_valence_edge_eV": 1.23, "share_on_the_guest": 0.38}, "atoms_within_3.6_Å_of_the_guest_xyz": "O 0.62 1.91 0.48; O -1.99 0.54 -0.43; O 0.63 0.20 -2.03; O 1.69 -0.81 1.02; O -0.39 -1.95 -1.18; Si 0.17 -1.29 -2.54; Na -2.41 -2.02 0.02; Si 1.54 -1.49 2.48; Na -2.41 0.72 2.16; Si 1.74 2.84 -0.21; Na 2.07 -2.59 -0.69; Na -0.70 2.11 -2.77"}}}}, "doubts": ["The cells are too small for a higher charge, which may be stabler."], "run_times": ["the guest's starting places, by geometry alone, 2 runs: 8 to 9 s each on 4 vCPUs (AMD EPYC 9755).", "relaxations with a learned potential, and not DFT, 16 runs (109 atoms): 7 to 44 s each on one shared H100.", "relaxations at each charge, in r²SCAN at the searches' cutoff, in our DFT code, 2 runs (109 atoms): 127 to 135 s each on one H100.", "relaxations at each charge, in r²SCAN at the searches' cutoff, in our DFT code, 9 runs (109 atoms): 217 to 827 s each on 4 vCPUs (AMD EPYC 9755).", "relaxations of the film with the guest taken out, in r²SCAN at the searches' cutoff, in our DFT code, 4 runs (108 atoms): 311 to 727 s each on 4 vCPUs (AMD EPYC 9755).", "single points in r²SCAN, with the search for lower states, in our DFT code, 4 runs (108 atoms): 96 to 135 s each on 8 vCPUs (AMD EPYC 9755).", "single points in r²SCAN, then r²SCAN+rVV10, then PBEsol, with the search for lower states, in our DFT code, 10 runs (108 to 109 atoms): 43 to 398 s each on 8 vCPUs (AMD EPYC, AMD EPYC 9755).", "single points in HSE06, then DD-PBE0, with the search for lower states, in our DFT code, 2 runs (108 atoms): 13 to 14 s each on one H200.", "single points in HSE06, then DD-PBE0, with the search for lower states, in our DFT code, 8 runs (109 atoms): 16 to 52 s each on one H100.", "the free atom in r²SCAN, in our DFT code (1 atoms): 185 s on 8 vCPUs (AMD EPYC).", "the free atom in r²SCAN+rVV10, in our DFT code (1 atoms): 380 s on 8 vCPUs (AMD EPYC).", "the free atom in PBEsol, in our DFT code (1 atoms): 100 s on 8 vCPUs (AMD EPYC).", "the free atom in HSE06, in our DFT code (1 atoms): 107 s on 8 vCPUs (AMD EPYC).", "the free atom in DD-PBE0, in our DFT code (1 atoms): 113 s on 8 vCPUs (AMD EPYC 9755).", "the guest's own crystal, relaxed in r²SCAN, in our DFT code (4 atoms): 27 s on 8 vCPUs (AMD EPYC).", "the guest's own crystal, relaxed in r²SCAN+rVV10, in our DFT code (4 atoms): 42 s on 8 vCPUs (AMD EPYC).", "the guest's own crystal, relaxed in PBEsol, in our DFT code (4 atoms): 17 s on 8 vCPUs (AMD EPYC)."]}